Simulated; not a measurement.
{"what": "the N 1s, O 1s and Zn 2p XPS lines at a defect", "defect": "N in place of O", "passivant": "H", "place": "6.4 Å into the amorphous InGaZn₄O₇ from interface 1, amorphous InGaZn₄O₇ under amorphous Al₂O₃", "stack": "amorphous Al₂O₃ on amorphous InGaZn₄O₇", "series": ["XPS lines: H beside N on the O site of amorphous InGaZn₄O₇ in a stack of amorphous Al₂O₃ on amorphous InGaZn₄O₇, by its depth at interface 1, amorphous InGaZn₄O₇ under amorphous Al₂O₃"], "model": "The clean cell has 273 atoms and is 11.0 × 11.0 Å in the plane. It repeats 14 Å of amorphous InGaZn₄O₇ and 11 Å of amorphous Al₂O₃, with no vacuum. The periodic stack has 14 Å of amorphous InGaZn₄O₇ and 11 Å of amorphous Al₂O₃, with two abrupt interfaces and no hydrogen. Both glasses were melted and quenched together, with walls to keep their cations from mixing, on the learned potential NEP89, and then annealed on the learned potential PET-MAD, while a restraint kept the layers from polarising along the normal. This one was chosen from 10 that r²SCAN relaxed, by their energies, gaps, built-in fields and odd coordinations. r²SCAN aged it by keeping whichever of 490 local disturbances lowered it, and relaxed its atoms and its period at a fixed area. The disorder of so small a cell leaves a built-in field of about 0.6 V/nm in the amorphous Al₂O₃, in r²SCAN. It is one model of many possible local structures.", "method": "XPS binding energies by ΔSCF in VASP 6.6.1, with plane waves to 420 eV and PAW potentials, in the screened hybrid HSE06, the meta-GGA r²SCAN and the GGA PBEsol, each self-consistent. A binding energy is the total energy with one core electron taken from one atom, less the ground state's, with the atoms held. The valence electrons relax about the hole. The hole is spherical and has no spin, and the other core electrons are frozen, so there are no multiplets, spin–orbit splittings, satellites or widths. The structures were relaxed beforehand in our DFT code's HSE06. The runs have the one k-point (¼, ¼, ¼). The electron leaves the cell, and the hole's periodic images are removed by this study's own solution of Komsa and Pasquarello's model, with the layers' calculated optical permittivities. That leaves a lone hole at its nearest interface, with the thick layer on each side going on for ever, and with any layer of under 8.5 Å between them as it is. No layer has free carriers. The defect has the lowest form that a search found near its site, from starts that were built by rule or proposed by learned potentials. It's named as it was built, and its bonds show what it became. Only a few of the added and near atoms have a hole. Most near ones were picked for a bond to an added atom or for the largest change of their potential in our DFT code, so they aren't typical. Each charge has the spin that a search for lower electronic states found in our DFT code, and keeps it with the hole. Of the charges that stayed at the defect, those given are up to three that HSE06 has lowest as the Fermi level crosses the upper half of the gap of amorphous InGaZn₄O₇, with the one at its top, and the neutral one of a bare O vacancy. None under −4 was tried, and those over +4 only for some impurities and added protons. The defect's own images are removed by that model too, with static permittivities, and its cell is lined up with the clean stack at the far atoms. The PAW files are Al_GW, Ga_d, H, In_d, N, O and Zn. VASP's warning from BRMIX comes once, as a charged cell's run starts from neutral atoms' densities, and is harmless there. Where mixing didn't settle, a run went on by direct minimisation, and any error from FEXCP is that first try's.", "known_errors": "Against measurements, this study's HSE06 values (r²SCAN's at metals) were off on average by 0.32 eV (28.4%) in 55 shifts of atoms at interfaces or defects (with the right sign in 50 of the 51 of 0.3 eV or more), 0.33 eV (12.1%) in 16 shifts between layers (with the right sign in 16 of the 16 of 0.3 eV or more) and 0.42 eV (42% of a typical shift of 1 eV) in 38 lines counted from another element's or from a metal's Fermi level. Our marks are 25% with nine right signs in ten for each of the first two groups, and 0.5 eV for the third. By those, the first misses. Without GeO₂'s values, whose miss led us to change Ge's PAW file, the first group was 0.29 eV (26.6%) off, and the first misses. 49 more measured values have no calculated one. A measured peak's assignment to a bonding is itself often inferred, and some were measured on another shell, as Ga's and Ge's 3d. Of the shifts in the first two groups, O's 12 were 0.50 eV (32.1%) off. As a test of the frozen core, HSE06's shifts between gas molecules were set against all-electron ΔSCF in PySCF: N 1s was, on average over 5 shifts, 0.07 eV (2%) off; O 1s was, on average over 15 shifts, 0.02 eV (1%) off; Zn 2p was, on average over 2 shifts, 0.07 eV (5%) too small. In r²SCAN, a cell of twice the area moved six shifts in three clean stacks by up to 0.04 eV (4% of a shift of 1 eV), and a 4 × 4 mesh of k-points by up to 0.01. A shift between two layers includes this model's interface dipole. Its error can only be judged from the band offsets, which have the functional's own error too. Over this study's defects the size checks average 0.02, 0.03 and 0.07 eV at charges 0, ±1 and ±2 (about 9, 3 and 6% of the initial-state changes), though far-reaching forms have none. At ±3 and ±4, where few have one, the correction for the defect's images averages 0.4 eV (25%). No higher charge has one, so those are the least sure. ", "notes": ["With the defect in charge +5, Zn64 lies 1.5 Å from its own site in the clean stack; N274 lies 2.0 Å from the site of O90, on which it was put; 26 bonds beyond the defect's own atoms have formed or broken, so the changes include a rearrangement of the stack. ", "With the defect in charge +3, O88 has moved onto the site of O90; 9 bonds beyond the defect's own atoms have formed or broken, so the changes include a rearrangement of the stack.", "With the defect in charge 0, 4 bonds beyond the defect's own atoms have formed or broken, so the changes include a rearrangement of the stack.", "An unpaired electron splits the lines of the atoms that it lies on, and the values are of the mean.", "No value is given where it wasn't run, as r²SCAN's hole had drawn electrons into an empty level. That is so in HSE06 for N274 in charge +5 and N274 in charge +3.", "No value is given where the hole pulls an empty level under the filled ones, and draws electrons into it, which sudden photoemission need not do. That is so in r²SCAN and PBEsol for N274 in charge +5 and N274 in charge +3."], "conventions": "A shift is positive where the binding energy is higher, and counts from a layer's mean line in the clean stack: O 1s and Zn 2p from that of the amorphous InGaZn₄O₇ and O 1s from that of the amorphous Al₂O₃. A mean line is that of the layer's regular inner atoms, with their mean initial state and the mean screening of up to three of them. A shift's initial-state part is that of the core's Kohn–Sham level in the ground state, and its final-state part is the rest, which comes from how the hole is screened. Where both layers have an element, each atom's shift counts from the layer in which it lies. No shift between the two layers is given, since this model's interface dipole is probably far from a real stack's. Each binding energy is calculated as a difference from the same line in a gas, and put on an absolute scale by the measured N 1s at 405.56 eV in NH₃ (as given in Huang, J. Chem. Theory Comput., 20, 7990, 2024), O 1s at 539.9 eV in H₂O (as given in Huang, J. Chem. Theory Comput., 20, 7990, 2024) and Zn 2p₃/₂ at 1029.1 eV in Zn (as given in J. Chem. Phys., 68, 696, 1978). A shift uses no measured value. The valence edge of amorphous InGaZn₄O₇ is its bulk's, at the layer's middle in the clean stack, in each functional's own bands, and a crystal's includes spin–orbit coupling. Its distance from this cell's last filled level is our DFT code's, with r²SCAN's for PBEsol. A measurement from the Fermi level is higher by that level's height over the edge. An IAO charge is an atom's charge in our DFT code's intrinsic atomic orbitals, in HSE06, without the hole. Atoms keep their numbers in the clean stack. A depth counts from the plane that divides two layers, which an interface's own atoms can lie on either side of. Interface 1 is amorphous InGaZn₄O₇ under amorphous Al₂O₃. Interface 2 is amorphous InGaZn₄O₇ over amorphous Al₂O₃. Added atoms follow the last. A change is an atom's binding energy with the defect, less its own in the clean stack. Places in Å count from the defect's centre, with z across the layers. In the model of the images the defect is three Gaussian charges of either sign, at that centre and 4 Å above and below it, which add up to its own and are fitted to the far atoms' levels.", "mean_lines_of_the_clean_stack": [{"line": "Zn 2p", "layer": "amorphous InGaZn₄O₇", "inner_atoms": 23, "of_which_a_hole_counts_in_the_mean": 3, "shift_eV": "the zero", "Zn 2p₃/₂ binding energy from the valence edge of amorphous InGaZn₄O₇, eV": {"HSE06": 1019.21, "r²SCAN": 1019.88, "PBEsol": 1019.96}, "standard_deviation_of_their_initial_state_shifts_in_PBEsol_eV": 0.23, "slope_of_the_layer's_initial_state_shifts_along_z_in_PBEsol_eV_per_nm": -0.35, "part of the line that is screening by the other layers, in the continuum model, eV": 0.03}, {"line": "O 1s", "layer": "amorphous InGaZn₄O₇", "inner_atoms": 42, "of_which_a_hole_counts_in_the_mean": 3, "shift_eV": "the zero", "O 1s binding energy from the valence edge of amorphous InGaZn₄O₇, eV": {"HSE06": 527.95, "r²SCAN": 528.76, "PBEsol": 529.07}, "standard_deviation_of_their_initial_state_shifts_in_PBEsol_eV": 0.35, "slope_of_the_layer's_initial_state_shifts_along_z_in_PBEsol_eV_per_nm": -0.35, "part of the line that is screening by the other layers, in the continuum model, eV": 0.03}, {"line": "O 1s", "layer": "amorphous Al₂O₃", "inner_atoms": 34, "of_which_a_hole_counts_in_the_mean": 3, "shift_eV": "the zero", "standard_deviation_of_their_initial_state_shifts_in_PBEsol_eV": 0.35, "slope_of_the_layer's_initial_state_shifts_along_z_in_PBEsol_eV_per_nm": 0.39, "part of the line that is screening by the other layers, in the continuum model, eV": -0.05}], "the_same_atoms_in_the_clean_stack": [{"atom": "O98", "place": "7.0 Å into the amorphous InGaZn₄O₇ from interface 1", "bonds_angstrom": {"Zn42": 1.953, "Zn46": 2.046, "Zn41": 2.108, "In13": 2.13}, "iao_charge": -1.22, "O 1s shift, eV": {"HSE06": -0.65, "r²SCAN": -0.63, "PBEsol": -0.57}, "parts_of_PBEsol's_shift_eV": {"initial_state": -0.51, "final_state": -0.06}}, {"atom": "O253", "place": "6.6 Å into the amorphous InGaZn₄O₇ from interface 1", "bonds_angstrom": {"Zn27": 1.923, "Zn40": 2.035, "In12": 2.035}, "bond_angles_degrees": [109, 122, 129], "iao_charge": -1.19, "O 1s shift, eV": {"HSE06": -0.36, "r²SCAN": -0.34, "PBEsol": -0.33}, "parts_of_PBEsol's_shift_eV": {"initial_state": -0.33, "final_state": 0.0}}, {"atom": "Zn64", "place": "5.3 Å into the amorphous InGaZn₄O₇ from interface 1", "bonds_angstrom": {"O88": 1.948, "O112": 2.011, "O103": 2.069, "O219": 2.166, "O90": 2.211}, "iao_charge": 1.49, "Zn 2p shift, eV": {"HSE06": -0.16, "r²SCAN": -0.13, "PBEsol": -0.12}, "parts_of_PBEsol's_shift_eV": {"initial_state": -0.2, "final_state": 0.08}}], "with_the_defect": [{"net_spin_moment_mu_B": 1, "hirshfeld_spins_in_dft's_HSE06": {"O88": 0.18, "O112": 0.1, "N274": 0.6}, "Fermi levels at which our DFT code's HSE06 has it lowest of the charges that stayed at the defect, in eV over the valence edge of amorphous InGaZn₄O₇ where that layer comes nearest, in a gap of 2.47 eV": "none", "place": "6.7 Å into the amorphous InGaZn₄O₇ from interface 1", "new_bonds_angstrom": {"Ga11–O139": 1.92, "In13–O92": 2.28, "In14–O81": 2.24, "In20–O113": 2.49, "Zn28–O91": 1.96, "Zn30–O271": 2.01, "Zn37–O72": 2.18, "Zn39–O107": 2.19, "Zn46–O76": 1.96, "Zn53–O255": 2.13, "Zn54–O138": 2.07, "Zn64–O259": 2.13, "O88–N274": 1.32, "O112–N274": 1.4}, "broken_bonds_angstrom": {"Ga3–O88": 2.85, "Ga11–O131": 3.23, "In13–O112": 3.49, "In19–O271": 3.0, "In20–O139": 3.44, "In21–O108": 2.79, "Zn28–O219": 3.28, "Zn30–O76": 3.01, "Zn32–O92": 2.82, "Zn39–O89": 2.95, "Zn47–O108": 3.19, "Zn53–O119": 3.39, "Zn54–O85": 3.29, "Zn64–O88": 2.92}, "atoms_with_a_hole": [{"atom": "N274", "which": "added", "place": "6.0 Å into the amorphous InGaZn₄O₇ from interface 1", "bonds_angstrom": {"O88": 1.325, "O112": 1.396}, "bond_angles_degrees": [107], "iao_charge": 0.05}, {"atom": "O98", "which": "bonded to the added H", "place": "7.0 Å into the amorphous InGaZn₄O₇ from interface 1", "bonds_angstrom": {"Zn42": 2.069, "Zn41": 2.185, "Zn46": 2.268, "In13": 2.39}, "iao_charge": -1.01, "O 1s shift, eV": {"HSE06": 2.35, "r²SCAN": 2.3, "PBEsol": 2.08}, "parts_of_PBEsol's_shift_eV": {"initial_state": 1.45, "final_state": 0.63}, "change_eV": {"HSE06": 3.01, "r²SCAN": 2.93, "PBEsol": 2.65}, "parts_of_PBEsol's_change_eV": {"initial_state": 1.96, "final_state": 0.69}}, {"atom": "O253", "which": "6.0 Å from the defect's centre", "place": "6.3 Å into the amorphous InGaZn₄O₇ from interface 1", "bonds_angstrom": {"Zn27": 1.889, "Zn40": 1.934, "In12": 2.012}, "bond_angles_degrees": [107, 115, 131], "iao_charge": -1.18, "O 1s shift, eV": {"HSE06": 0.38, "r²SCAN": 0.38, "PBEsol": 0.33}, "parts_of_PBEsol's_shift_eV": {"initial_state": 0.28, "final_state": 0.05}, "change_eV": {"HSE06": 0.74, "r²SCAN": 0.72, "PBEsol": 0.67}, "parts_of_PBEsol's_change_eV": {"initial_state": 0.61, "final_state": 0.06}}, {"atom": "Zn64", "which": "3.4 Å from the defect's centre", "place": "4.0 Å into the amorphous InGaZn₄O₇ from interface 1", "bonds_angstrom": {"O219": 1.884, "O112": 2.049, "O103": 2.067, "O259": 2.128}, "iao_charge": 1.49, "Zn 2p shift, eV": {"HSE06": 1.57, "r²SCAN": 1.53, "PBEsol": 1.43}, "parts_of_PBEsol's_shift_eV": {"initial_state": 1.49, "final_state": -0.06}, "change_eV": {"HSE06": 1.72, "r²SCAN": 1.66, "PBEsol": 1.55}, "parts_of_PBEsol's_change_eV": {"initial_state": 1.69, "final_state": -0.14}}], "near_atoms_angstrom": {"H275": [0.27, -0.71, -0.65], "N274": [-0.27, 0.71, 0.65], "O88": [0.73, 0.34, 1.43], "O98": [0.29, -1.64, -0.37], "O112": [-1.4, 0.04, 1.12], "Zn46": [-1.2, -1.99, 1.31], "Zn41": [1.8, -1.6, 1.21], "O131": [-0.67, -0.4, -2.71], "O108": [1.6, 1.72, -1.72], "In13": [-1.64, -1.93, -1.75], "Zn55": [2.42, 1.34, 1.56], "Zn51": [-3.22, 0.87, 0.26], "Zn64": [-1.72, 1.33, 2.67], "Zn42": [1.49, -2.74, -1.65], "In18": [3.26, 0.39, -1.66], "O224": [2.17, -1.04, -2.78], "O103": [-2.76, 2.47], "O125": [2.58, -3.0, 0.11], "O219": [-0.51, 2.67, 3.22], "O253": [3.48, 4.83, 0.34]}, "PBEsol's initial-state changes of the near atoms' lines, with no hole, eV": {"O88 1s": 2.94, "O98 1s": 1.96, "O112 1s": 3.18, "Zn46 2p": 1.23, "Zn41 2p": 1.42, "O131 1s": 0.42, "O108 1s": 0.51, "In13 3d": 0.99, "Zn55 2p": 1.43, "Zn51 2p": 1.15, "Zn64 2p": 1.69, "Zn42 2p": 0.89, "In18 3d": 0.72, "O224 1s": 0.84, "O103 1s": 0.94, "O125 1s": 0.98, "O219 1s": 0.96}}, {"net_spin_moment_mu_B": 1, "hirshfeld_spins_in_dft's_HSE06": {"O88": 0.23, "N274": 0.65}, "place": "5.8 Å into the amorphous InGaZn₄O₇ from interface 1", "new_bonds_angstrom": {"Ga11–O139": 1.92, "In12–N274": 2.18, "In14–O81": 2.41, "In14–N274": 2.17, "Zn40–O136": 2.16, "Zn43–O235": 2.29, "O88–N274": 1.35, "O253–H275": 0.99}, "broken_bonds_angstrom": {"Ga3–O88": 4.47, "In20–O139": 3.14, "Zn40–O253": 2.38, "Zn41–O88": 3.65, "Zn43–O89": 2.74}, "atoms_with_a_hole": [{"atom": "N274", "which": "added", "place": "6.1 Å into the amorphous InGaZn₄O₇ from interface 1", "bonds_angstrom": {"O88": 1.354, "In14": 2.169, "In12": 2.176}, "bond_angles_degrees": [111, 118, 131], "iao_charge": -0.35}, {"atom": "O98", "which": "6.0 Å from the defect's centre", "place": "6.9 Å into the amorphous InGaZn₄O₇ from interface 1", "bonds_angstrom": {"Zn41": 1.997, "Zn42": 2.033, "Zn46": 2.072, "In13": 2.17}, "iao_charge": -1.22, "O 1s shift, eV": {"HSE06": 0.04, "r²SCAN": 0.04, "PBEsol": 0.09}, "parts_of_PBEsol's_shift_eV": {"initial_state": 0.2, "final_state": -0.11}, "change_eV": {"HSE06": 0.69, "r²SCAN": 0.67, "PBEsol": 0.66}, "parts_of_PBEsol's_change_eV": {"initial_state": 0.71, "final_state": -0.05}}, {"atom": "O253", "which": "bonded to the added H", "place": "6.3 Å into the amorphous InGaZn₄O₇ from interface 1", "bonds_angstrom": {"H275": 0.986, "Zn27": 1.97, "In12": 2.159}, "bond_angles_degrees": [102, 106, 123], "O 1s shift, eV": {"HSE06": 1.87, "r²SCAN": 1.84, "PBEsol": 1.65}, "parts_of_PBEsol's_shift_eV": {"initial_state": 0.96, "final_state": 0.69}, "change_eV": {"HSE06": 2.23, "r²SCAN": 2.18, "PBEsol": 1.98}, "parts_of_PBEsol's_change_eV": {"initial_state": 1.29, "final_state": 0.69}}, {"atom": "Zn64", "which": "4.3 Å from the defect's centre", "place": "5.1 Å into the amorphous InGaZn₄O₇ from interface 1", "bonds_angstrom": {"O112": 1.917, "O88": 1.988, "O219": 1.997, "O103": 2.025}, "iao_charge": 1.47, "Zn 2p shift, eV": {"HSE06": 0.79, "r²SCAN": 0.75, "PBEsol": 0.74}, "parts_of_PBEsol's_shift_eV": {"initial_state": 0.82, "final_state": -0.08}, "change_eV": {"HSE06": 0.94, "r²SCAN": 0.88, "PBEsol": 0.87}, "parts_of_PBEsol's_change_eV": {"initial_state": 1.03, "final_state": -0.16}}], "near_atoms_angstrom": {"N274": [-1.51, -0.63, -0.29], "H275": [1.51, 0.63, 0.29], "In12": [0.07, -0.19, -1.73], "O253": [1.22, 1.15, -0.49], "Zn55": [-0.06, -2.27, 0.61], "O105": [1.11, -1.97, -0.93], "O249": [-0.17, -1.22, 2.18], "O88": [-1.85, -1.94, -0.33], "Zn27": [0.45, 2.75, 0.36], "In14": [-2.51, 0.65], "O91": [2.49, -0.26], "Zn57": [2.88, -1.32, -0.11], "O200": [-1.73, 0.48, -2.72], "Ga8": [1.47, 2.84], "O202": [1.48, 2.88, 2.01], "Zn40": [3.5, 1.53, -1.06], "O219": [-3.22, -1.06, 2.15], "In22": [3.14, 1.54, 2.39], "Zn64": [-3.51, -2.36, 0.67], "O98": [-2.37, 5.43, -1.09]}, "PBEsol's initial-state changes of the near atoms' lines, with no hole, eV": {"In12 3d": 0.29, "O253 1s": 1.29, "Zn55 2p": 1.16, "O105 1s": 0.21, "O249 1s": 0.56, "O88 1s": 2.76, "Zn27 2p": 0.64, "In14 3d": 0.18, "O91 1s": 0.85, "Zn57 2p": 0.45, "O200 1s": 0.46, "Ga8 2p": 0.57, "O202 1s": 0.57, "Zn40 2p": 0.32, "O219 1s": 0.75, "In22 3d": 0.54, "Zn64 2p": 1.03}}, {"net_spin_moment_mu_B": 0, "Fermi levels at which our DFT code's HSE06 has it lowest of the charges that stayed at the defect, in eV over the valence edge of amorphous InGaZn₄O₇ where that layer comes nearest, in a gap of 2.47 eV": [1.31, 2.47], "place": "6.8 Å into the amorphous InGaZn₄O₇ from interface 1", "new_bonds_angstrom": {"Ga11–N274": 1.94, "In12–N274": 2.41, "In14–N274": 2.13, "In18–O88": 2.2, "Zn55–N274": 2.08, "Zn64–N274": 2.04}, "broken_bonds_angstrom": {"Ga3–O88": 4.49, "Ga11–O131": 2.64, "Zn64–O88": 3.16}, "atoms_with_a_hole": [{"atom": "N274", "which": "added", "place": "6.3 Å into the amorphous InGaZn₄O₇ from interface 1", "bonds_angstrom": {"Ga11": 1.941, "Zn64": 2.036, "Zn55": 2.083, "In14": 2.127, "In12": 2.415}, "iao_charge": -1.22, "N 1s binding energy from the valence edge of amorphous InGaZn₄O₇, eV": {"HSE06": 394.64, "r²SCAN": 395.3, "PBEsol": 395.77}}, {"atom": "O98", "which": "3.8 Å from the defect's centre", "place": "6.9 Å into the amorphous InGaZn₄O₇ from interface 1", "bonds_angstrom": {"Zn46": 1.97, "Zn42": 2.088, "In13": 2.177}, "bond_angles_degrees": [88, 104, 167], "iao_charge": -1.23, "O 1s shift, eV": {"HSE06": -0.67, "r²SCAN": -0.65, "PBEsol": -0.57}, "parts_of_PBEsol's_shift_eV": {"initial_state": -0.41, "final_state": -0.16}, "change_eV": {"HSE06": -0.01, "r²SCAN": -0.02, "PBEsol": 0.0}, "parts_of_PBEsol's_change_eV": {"initial_state": 0.1, "final_state": -0.1}}, {"atom": "O253", "which": "4.7 Å from the defect's centre", "place": "6.3 Å into the amorphous InGaZn₄O₇ from interface 1", "bonds_angstrom": {"Zn27": 1.893, "Zn40": 1.958, "In12": 2.009}, "bond_angles_degrees": [110, 120, 126], "iao_charge": -1.19, "O 1s shift, eV": {"HSE06": -0.5, "r²SCAN": -0.47, "PBEsol": -0.46}, "parts_of_PBEsol's_shift_eV": {"initial_state": -0.57, "final_state": 0.11}, "change_eV": {"HSE06": -0.14, "r²SCAN": -0.13, "PBEsol": -0.12}, "parts_of_PBEsol's_change_eV": {"initial_state": -0.24, "final_state": 0.12}}, {"atom": "Zn64", "which": "bonded to the added N", "place": "5.4 Å into the amorphous InGaZn₄O₇ from interface 1", "bonds_angstrom": {"O112": 1.926, "N274": 2.036, "O103": 2.055, "O219": 2.096}, "iao_charge": 1.45, "Zn 2p shift, eV": {"HSE06": 0.21, "r²SCAN": 0.22, "PBEsol": 0.23}, "parts_of_PBEsol's_shift_eV": {"initial_state": 0.49, "final_state": -0.26}, "change_eV": {"HSE06": 0.37, "r²SCAN": 0.35, "PBEsol": 0.35}, "parts_of_PBEsol's_change_eV": {"initial_state": 0.69, "final_state": -0.34}}], "near_atoms_angstrom": {"N274": [0.0, 1.32, 0.49], "H275": [0.0, -1.32, -0.48], "O88": [0.83, -1.37, 0.01], "Ga11": [-0.62, 1.38, -1.35], "Zn55": [1.47, 0.15, 1.4], "Zn64": [-1.49, 0.27, 1.4], "O108": [0.63, -2.33], "O131": [-1.31, -1.08, -2.02], "O112": [-2.29, -1.44, 1.01], "In18": [2.39, -0.91, -1.47], "In12": [1.91, 2.32, -0.59], "Zn41": [-2.94, 1.19], "O200": [0.14, 3.11, -1.52], "In14": [-0.54, 2.96, 1.72], "O219": [-1.33, 1.52, 3.07], "O98": [-0.91, -3.66, -0.04], "O224": [-2.39, -2.64], "In13": [-2.47, -2.64, -1.17], "Zn42": [0.55, -4.09, -1.48], "O253": [2.94, 3.64, 0.52]}, "PBEsol's initial-state changes of the near atoms' lines, with no hole, eV": {"O88 1s": 0.82, "Ga11 2p": 0.0, "Zn55 2p": 0.17, "Zn64 2p": 0.69, "O108 1s": 0.09, "O131 1s": -0.33, "O112 1s": 0.34, "In18 3d": -0.31, "In12 3d": -0.15, "Zn41 2p": 0.14, "O200 1s": -0.07, "In14 3d": -0.15, "O219 1s": 0.04, "O98 1s": 0.1, "O224 1s": -0.14, "In13 3d": 0.04, "Zn42 2p": 0.08}}], "agreement_of_the_functionals_on_the_changes": {"margin": 0.1, "all methods": {"on_each_atom's_sign": {"agree": 8, "disagree": 0, "too_close_to_tell": 1}, "on_each_pair's_order": {"agree": 35, "disagree": 0, "too_close_to_tell": 1}}, "r²SCAN against HSE06": {"on_each_atom's_sign": {"agree": 8, "disagree": 0, "too_close_to_tell": 1}, "on_each_pair's_order": {"agree": 35, "disagree": 0, "too_close_to_tell": 1}, "mean_difference": -0.0344, "mean_absolute_difference_as_percent_of_the_mean_size": 3.4, "mean_absolute_difference_in_changes_between_atoms_as_percent_of_their_mean_size": 2.8}, "PBEsol against HSE06": {"on_each_atom's_sign": {"agree": 8, "disagree": 0, "too_close_to_tell": 1}, "on_each_pair's_order": {"agree": 35, "disagree": 0, "too_close_to_tell": 1}, "mean_difference": -0.104, "mean_absolute_difference_as_percent_of_the_mean_size": 10.2, "mean_absolute_difference_in_changes_between_atoms_as_percent_of_their_mean_size": 11.9}}, "median minutes for one hole on 32 CPUs, with each functional starting from the last one's orbitals": {"PBEsol": 8.1, "r²SCAN": 6.9, "HSE06": 59.5}, "run_times": ["single points of the ground state in VASP, in PBEsol, then r²SCAN, then HSE06, 4 runs (273 to 274 atoms): 5,150 to 9,287 s each on 32 vCPUs (AMD EPYC, Intel Xeon).", "single points with a core hole in VASP, in PBEsol, then r²SCAN, then HSE06, 21 runs (273 to 274 atoms): 3,061 to 10,407 s each on 32 vCPUs (AMD EPYC, Intel Xeon).", "single points with a core hole in VASP, in PBEsol, then r²SCAN, 2 runs (274 atoms): 2,151 to 2,695 s each on 32 vCPUs (AMD EPYC, Intel Xeon)."]}